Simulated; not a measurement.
{"formula": "Pd2Si", "space_group": "P-62m", "property": "relaxed structure and ground state", "method": {"name": "PBEsol", "program": "VASP 6.6.1", "in_general": "The crystal is relaxed with density functional theory in VASP, a plane-wave PAW code, using PBEsol, a GGA functional, with spin. DFT starts from a learned potential's guess (PET-MAD or PET-OMat) where that lies near the starting structure, and from the starting structure too where the guess goes far. A few collinear magnetic orders are tried wherever a moment survives, and the relaxation keeps the starting symmetry unless such an order lowers it. All this is at 0 K, for perfectly ordered crystals, without zero-point energy, spin–orbit coupling, a Hubbard U or long-range dispersion forces. VASP gives the energies, forces and stresses, and our own optimiser moves the atoms and the cell, with the stress corrected for the finite cutoff."}, "values": {"volume_Å3_per_atom": 13.89, "density_g_per_cm3": 9.6, "formation_energy_eV_per_atom": -0.768, "band_gap_eV": 0.0, "magnetic_order": "none"}, "structure": {"cell": {"a": 6.453, "c": 3.467}, "sites": [["Pd", "3f", 0.3938, 0, 0], ["Pd", "3g", 0.7352, 0, 0.5], ["Si", "1a", 0, 0, 0], ["Si", "2d", "1/3", "2/3", 0.5]], "relaxed_in": "PBEsol", "starting_structure": "a measured one from the Crystallography Open Database", "before_relaxation": {"space_group": "P-62m", "cell": {"a": 6.496, "c": 3.433}, "sites": [["Pd", "3f", 0.3938, 0, 0], ["Pd", "3g", 0.7364, 0, 0.5], ["Si", "1a", 0, 0, 0], ["Si", "2d", "1/3", "2/3", 0.5]]}}, "measured": ["Measured at an unlisted temperature: a = 6.496 Å and c = 3.433 Å (Acta Chemica Scandinavica 20, 2381, 1966; COD 9017376). The relaxed volume is 0.3% smaller. In the measured cell, the relaxed fractional coordinates put every atom within 0.01 Å of its measured place."], "notes_on_the_results": {"notes": ["Relaxed Pd₂Si: space group P-62m, 9 atoms in the primitive cell, 13.89 Å³ per atom, 9.60 g/cm³", "Neighbours: Pd1 has 5 Si (1 at 2.54 and 4 at 2.64 Å) and 6 Pd (2 at 2.80 and 4 at 2.84 Å). Pd2 has 4 Si (2 at 2.40 and 2 at 2.43 Å) and 8 Pd (2 at 2.80, 4 at 2.84 and 2 at 2.96 Å) [distorted cuboctahedron]. Si1 has 9 Pd (6 at 2.43 and 3 at 2.54 Å) [tricapped trigonal prism]. Si2 has 9 Pd (3 at 2.40 and 6 at 2.64 Å). The shortest Si–Si distance is 3.47 Å.", "Formation energy: −0.768 eV per atom, from fcc Pd (space group Fm-3m, ferromagnetic in PBEsol, unlike the real metal) and Si (space group Fd-3m).", "Magnetism: no moments. No lower state came from starting with parallel spins.", "Band gap (PBEsol): none, so it is a metal. Its electrons could fill whole bands, but these overlap the next by at least 1.66 eV. The density of states at the Fermi level, averaged over about 0.1 eV, is 0.20 per eV per atom."]}, "run_times": {"this_calculation": ["VASP, PBEsol single point, 4 runs (9 atoms): from 28 s (225 k-points, light settings) to 55 s (54 k-points, spin-polarised, light settings) on 16 vCPUs (AMD EPYC), summing to 3.0 min.", "The learned potential PET-OMat, finite-difference Hessian to precondition DFT's relaxation, 2 runs (9 atoms): 7 to 12 s each on 4 vCPUs (AMD EPYC).", "VASP, PBEsol relaxation, 2 runs (9 atoms): 1.8 min (225 k-points, 4 steps) and 2.3 min (432 k-points, 3 steps) on 16 vCPUs.", "VASP, PBEsol single point with band energies (9 atoms, 396 k-points, bands at 98 k-points): 1.9 min on 16 vCPUs (AMD EPYC).", "Together these used 2.4 vCPU-hours."]}}